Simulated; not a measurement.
{"formula": "PbCdSn2Br8", "space_group": "P2/m", "property": "orbital make-up of the electronic states", "method": {"name": "r²SCAN+rVV10, with Löwdin's projections of the states", "program": "our DFT code", "known_error": "In our tests on 61 crystals, our DFT code and VASP agreed within 0.05 eV on a centre and 1 point on a share nine times in ten, but another choice of orbitals often changes a share by 10 to 60% of itself, and typically moves a centre by 0.1 eV, or by 0.3 for an early metal's d and 0.7 for a metal's p."}, "notes": ["Our DFT code projects the states on free atoms' orbitals, made orthogonal by Löwdin's method, and our own script averages over energy, so counts and shares are approximate.", "A shell's centre is the mean energy of the middle 80% of its filled states, over all its element's atoms, and its marks are the means around their 10% and 90% points. Its count includes its share of the bonds, so a formally empty shell has one too.", "In our tests against measurement (in arXiv:1505.05245 and arXiv:2007.11150), r²SCAN put the d states of Zn and Cd 1.6 to 3.2 eV too high.", "Energies are from the valence-band top, and states are counted down to −17 eV. A shell may have gaps between its marks, so its centre is a mean and needn't be a level. Weight in a distant band can pull a mark far out, and the centre too.", "The shares of the highest filled and the lowest empty state are means over any states that are degenerate with them. Those within 0.3 eV can differ, since a flatter band nearby can outweigh that state.", "These states are calculated without spin–orbit coupling, which would split Br 4p, Pb 6p and Sn 5p.", "The remaining notes are on the crystal's structure and ground state.", "Without spin–orbit coupling, the gap in r²SCAN+rVV10 of a halide of Tl or Pb is typically about 10% too narrow."], "caution": "Some of these results are doubtful; see the notes after them.", "values": {"filled_shells": {"Pb 6s": {"electrons_per_atom": 2.0, "centre_eV": -7.06, "lower_mark_eV": -8.5, "upper_mark_eV": -1.3}, "Pb 6p": {"electrons_per_atom": 1.4, "centre_eV": null, "lower_mark_eV": null, "upper_mark_eV": -2.1}, "Cd 4d": {"electrons_per_atom": 10.0, "centre_eV": -8.17, "lower_mark_eV": -8.3, "upper_mark_eV": -8.0}, "Sn 5s": {"electrons_per_atom": 2.0, "centre_eV": -5.04, "lower_mark_eV": -7.5, "upper_mark_eV": -0.3}, "Sn 5p": {"electrons_per_atom": 1.4, "centre_eV": null, "lower_mark_eV": null, "upper_mark_eV": -2.3}, "Br 4p": {"electrons_per_atom": 5.4, "centre_eV": -2.36, "lower_mark_eV": -4.2, "upper_mark_eV": -1.1}}, "shares_within_0.3_eV_of_the_valence_band_top_percent": {"Br 4p": 69, "Sn 5s": 26, "Pb 6s": 2, "Pb 6p": 1, "the rest": 1}, "shares_within_0.3_eV_of_the_conduction_band_bottom_percent": {"Sn 5p": 36, "Br 4p": 16, "Pb 6p": 5, "the rest": 42}, "shares_of_the_highest_filled_state_percent": {"Br 4p": 71, "Sn 5s": 28, "the rest": 1}, "shares_of_the_lowest_empty_state_percent": {"Sn 5p": 42, "Br 4p": 12, "Pb 6p": 8, "the rest": 38}}, "structure": {"cell": {"a": 6.628, "b": 8.64, "c": 6.985, "beta": 90.32}, "sites": [["Pb", "1a", 0, 0, 0], ["Cd", "1b", 0, 0.5, 0], ["Sn", "2l", 0.5, 0.2596, 0.5], ["Br", "2m", 0.2511, 0, 0.6435], ["Br", "2n", 0.232, 0.5, 0.6637], ["Br", "4o", 0.247, 0.2693, 0.1465]], "relaxed_in": "r²SCAN+rVV10", "starting_structure": "a calculated one from the Alexandria database"}, "ground_state": {"method": "r²SCAN+rVV10", "program": "our DFT code", "energy_above_hull_meV_per_atom": 57, "magnetic_order": "none"}, "notes_on_the_results": {"notes": ["Part of Pb 6p lies far down, among the s bands, which pull its lower mark down to −14.7 eV, and can pull its centre too, which comes out at −4.50 eV, so neither is given as a value.", "Part of Sn 5p lies far down, among the s bands, which pull its lower mark down to −14.7 eV, and can pull its centre too, which comes out at −4.51 eV, so neither is given as a value.", "The rest of the states lies in shells that aren't named, such as most elements' outer s, or in no orbital, as between the atoms. At the conduction-band bottom it is so large that the named shells are a poor description. Most metals' empty p shells aren't projected on, so their neighbours' counts and shares take in part of that weight."]}, "run_times": {"this_property": ["Our DFT code, r²SCAN+rVV10 single point with density of states (12 atoms, 48 k-points, 504-point k-mesh for the density of states): 44 s on 16 vCPUs (Intel Xeon)."]}}